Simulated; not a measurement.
{"formula": "LiTl4Pa3Se8", "space_group": "R-3m", "property": "Bader charges", "method": {"name": "r²SCAN+rVV10, with Bader's analysis of the density", "program": "our DFT code", "known_error": "In our tests on over 100 crystals, our DFT code's and VASP's mean charges of an element differed by 0.01 e in the median, and by about 0.3 e at most, in perchlorates, where our DFT code's match a calculation with all the electrons."}, "notes": ["A Bader charge is not an oxidation state: in a salt it's usually smaller, and in an alloy it also counts how the atoms share the space.", "Our own script averages the atoms' charges, and gives any maximum of the density on a bond between two like atoms of a non-metal or metalloid to those atoms.", "Electrons between the atoms, as in an electride, count as an atom's unless the density has a maximum there.", "The values leave out spin–orbit coupling.", "The remaining notes are on the crystal's structure and ground state.", "Few compounds of Pa have been made, so a missing competing phase is likelier than usual.", "A partly filled 5f shell has several states in r²SCAN, and a calculation can end in one that is up to 0.1 eV per atom above the lowest, with another gap and another ranking of the magnetic orders.", "r²SCAN puts the filled 5f levels of protactinium too high and the empty ones too low, which can close a gap.", "r²SCAN+rVV10 can give a metal moments that are too large, or that the real one lacks, and can choose the wrong order."], "caution": "The crystal's structure or ground state is in some doubt; see the notes after the results.", "structure": {"cell": {"a": 8.26, "c": 23.316}, "sites": [["Li", "3a", 0, 0, 0], ["Tl", "3b", 0, 0, 0.5], ["Tl", "9d", 0.5, 0, 0.5], ["Pa", "9e", 0.5, 0, 0], ["Se", "6c", 0, 0, 0.2628], ["Se", "18h", 0.1653, 0.8347, 0.5982]], "relaxed_in": "r²SCAN+rVV10", "starting_structure": "a calculated one from the Alexandria database"}, "values": {"mean_charges_e": {"Li": 0.91, "Tl": 0.55, "Pa": 2.0, "Se": -1.14}, "mean_basin_volumes_Å3": {"Li": 4.2, "Tl": 30.7, "Pa": 21.6, "Se": 33.4}}, "ground_state": {"method": "r²SCAN+rVV10", "program": "our DFT code", "energy_above_hull_meV_per_atom": 37, "magnetic_order": "antiferromagnetic", "kind_of_order_is_decided_in_this_method": false}, "notes_on_the_results": {"notes": ["The remaining notes are on the crystal's structure and ground state.", "The ground state's moments on protactinium are the spins alone, without the orbital moments that spin–orbit coupling brings. The real moments on protactinium, and their order, may be quite different, or they may vanish.", "The magnetic order is undecided, since the lowest states are too close to rank with confidence."]}, "run_times": {"this_property": ["Our DFT code, r²SCAN+rVV10 single point with Bader charges (32 atoms, 256 k-points, spin-polarised): 4.3 min on 16 vCPUs (AMD EPYC)."]}}